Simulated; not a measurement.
{"formula": "ScIn2F6", "space_group": "P-1", "property": "lattice thermal conductivity", "of": {"temperature_K": 300}, "method": {"name": "harmonic phonons by finite displacements in r²SCAN", "program": "Our DFT code for the forces and phonopy 4.13 for the interpolation, with our own scripts for the force constants and sums", "known_error": "In our tests of r²SCAN, 11 of 136 crystals with a measured structure had an imaginary mode, and in 7 crystals whose lowest mode was at 20i to 73i cm⁻¹, VASP's lay within 9 cm⁻¹ of it."}, "notes": ["The electrons are smeared by 0.15 eV, which weakens any anomaly that comes from the Fermi surface.", "In a metal an imaginary mode can depend on the functional: in our test on a compound without moments, one of about 70i cm⁻¹ in r²SCAN was a real 75 in PBEsol.", "The k-points can move a metal's low modes far: in our tests a denser mesh raised one by half in one metal, and made a large imaginary one real in another.", "Wavevectors q are in the reciprocal axes of the conventional cell."], "caution": "Some of these results are doubtful; see the notes after them.", "structure": {"cell": {"a": 4.938, "b": 5.501, "c": 5.555, "alpha": 83.46, "beta": 77.93, "gamma": 71.95}, "sites": [["Sc", "1a", 0, 0, 0], ["In", "2i", 0.3278, 0.369, 0.3968], ["F", "2i", 0.2391, 0.1515, 0.1526], ["F", "2i", 0.2441, 0.6501, 0.0762], ["F", "2i", 0.271, 0.9822, 0.6639]], "relaxed_in": "r²SCAN", "starting_structure": "a calculated one from the Alexandria database"}, "values": {"conductivity_W_per_m_K": null}, "ground_state": {"method": "r²SCAN", "program": "our DFT code", "energy_above_hull_meV_per_atom": 57, "magnetic_order": "none"}, "notes_on_the_results": {"notes": ["No conductivity was calculated, since the Boltzmann equation needs every phonon to be real.", "The imaginary modes weren't calculated again with more k-points, although too few can make one where the bands are steep.", "There are imaginary modes at 6 of the 8 wavevectors that were calculated. The lowest calculated mode is 71i cm⁻¹ at q = (1/2, 0, 0). It has 55% of its kinetic energy on F and 45% on In. F moves furthest. So the crystal, as calculated, would distort at 0 K, unless zero-point motion prevents it. Heat can make such a structure stable, which harmonic phonons can't show.", "The remaining notes are on the crystal's structure and ground state.", "The crystal's relaxation moved far from the starting structure.", "In our runs, under 1% of the halogen-rich crystals that began from a measured structure were metals without moments. So the real crystal may distort, split its valences or take moments, and have a gap, though HSE06 seldom opened one in such a metal's own structure."]}, "run_times": {"this_property": ["Our DFT code, r²SCAN single point, 136 runs: from 10 s (9 atoms, 480 k-points) to 45 s (18 atoms, 240 k-points) on 16 vCPUs, summing to 52 min.", "phonopy, phonon spectrum and thermal properties from given force constants (9 atoms): 2 s on 4 vCPUs (AMD EPYC).", "phonopy, phonon density of states from given force constants (9 atoms): 2 s on 4 vCPUs (AMD EPYC).", "Together these used 14 vCPU-hours."]}}